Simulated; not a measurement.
{"formula": "Tl3IBr2", "space_group": "P-3m1", "property": "spin–orbit splittings at the band edges", "method": {"name": "r²SCAN with spin–orbit coupling", "program": "dft", "known_error": "In our tests on 11 semiconductors with no atom heavier than tellurium, r²SCAN's split-off energies were typically 5% under the measured ones (in Carrier and Wei, arXiv:cond-mat/0403409), while its gaps are usually too narrow, and its spin splittings have had only one test against measurement (Sakano et al., arXiv:1205.3005)."}, "notes": ["The bands, and so the gap, were made self-consistent with spin–orbit coupling, with no atom moved.", "The crystal has an inversion, which with time reversal keeps every level twofold, so no band's spins are split.", "The remaining notes are on the crystal's structure and ground state.", "Without spin–orbit coupling, the gap in r²SCAN+rVV10 of a halide of Tl or Pb is typically about 10% too narrow.", "With spin–orbit coupling a gap in r²SCAN+rVV10 is usually too narrow, so it needn't be nearer the real one than the gap without."], "structure": {"cell": {"a": 4.773, "c": 11.507}, "sites": [["Tl", "1a", 0, 0, 0], ["Tl", "2d", "1/3", "2/3", 0.3169], ["I", "1b", 0, 0, 0.5], ["Br", "2d", "1/3", "2/3", 0.8411]], "relaxed_in": "r²SCAN+rVV10", "starting_structure": "a guess, made by putting other elements into another crystal's structure, and relaxing or resizing it with learned potentials"}, "values": {"r²SCAN_gap_without_the_coupling_eV": 2.33, "r²SCAN_gap_with_the_coupling_eV": 2.01, "valence_top_at": "A", "conduction_bottom_at": "A", "valence_spin_splitting_meV": 0, "valence_spin_splitting_coefficient_α_eV_Å": 0, "conduction_spin_splitting_meV": 0, "conduction_spin_splitting_coefficient_α_eV_Å": 0}, "ground_state": {"method": "r²SCAN+rVV10", "program": "dft", "energy_above_hull_meV_per_atom": 30, "magnetic_order": "none"}, "notes_on_the_results": {"notes": ["Without the coupling, neither edge is a threefold level that lies clear of the other bands, so no split-off energy is given."]}, "run_times": {"this_property": ["r²SCAN single point, 2 runs (6 atoms): 9 s (50 k-points) and 12 s (243 k-points) on 4 vCPUs (Intel Xeon).", "r²SCAN single point with band energies, 2 runs (6 atoms, 50 k-points): 8 s (bands at 30 k-points) and 10 s (bands at 52 k-points) on 4 vCPUs (Intel Xeon).", "r²SCAN+SOC single point with band energies (6 atoms, 50 k-points, with a search for the band edges over many further k-points): 8 s on 16 vCPUs (Intel Xeon).", "Together these used 4.7 vCPU-minutes."]}}